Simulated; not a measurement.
{"formula": "AcIn2PuTe4", "space_group": "P2/m", "property": "refractive index and optical absorption", "method": {"name": "r²SCAN+rVV10 by independent particles, moved to HSE06's gap, without excitons, local fields, phonons or spin–orbit coupling", "program": "dft", "known_error": "We have no test on magnets, and in our tests on 54 other crystals with direct gaps over 1.2 eV, it missed the refractive index measured below the gap by 3% on average."}, "notes": ["Spin–orbit coupling, which is left out, splits a partly filled f shell, and may change the gap and this spectrum markedly.", "The onsets share the error of HSE06's gap. We have no test on such magnets, and in our tests on four magnetic dioxides of actinides HSE06 missed the measured gap by 0.3 eV on average.", "The remaining notes are on the crystal's structure and ground state.", "A partly filled 5f shell has several states in r²SCAN, and a calculation can end in one that is up to 0.1 eV per atom above the lowest, with another gap and another ranking of the magnetic orders.", "r²SCAN+rVV10 can choose the wrong magnetic order, or give one to a crystal that really has none."], "caution": "Some of these results are doubtful; see the notes after them.", "structure": {"cell": {"a": 7.997, "b": 4.609, "c": 8.418, "beta": 108.46}, "sites": [["In", "1a", 0, 0, 0], ["In", "1e", 0.5, 0.5, 0], ["Ac", "1f", 0, 0.5, 0.5], ["Pu", "1g", 0.5, 0, 0.5], ["Te", "2m", 0.2583, 0, 0.7353], ["Te", "2n", 0.2699, 0.5, 0.2722]], "relaxed_in": "r²SCAN+rVV10", "starting_structure": "a calculated one from the Alexandria database"}, "values": {"refractive_index_at_long_wavelengths": 3.14, "electronic_permittivity": 9.89, "refractive_index_at_589_nm": 3.28, "refractive_index_at_589_nm_by_polarisation": {"along b": 3.2, "at 6° from a": 3.26, "nearly perpendicular to the ab plane": 3.37}, "birefringence_at_long_wavelengths": 0.048, "birefringence_at_589_nm": 0.174, "abbe_number": null, "onset_of_direct_absorption_at_1_per_μm_eV": 1.19, "onset_above_band_gap_eV": 0.36, "onset_of_direct_absorption_at_10_per_μm_eV": 1.56, "direct_absorption_at_589_nm_per_μm": 5.2, "efficiency_of_an_ideal_solar_cell_0.5_μm_thick_by_direct_absorption_percent": 21.3}, "ground_state": {"method": "r²SCAN+rVV10", "program": "dft", "energy_above_hull_meV_per_atom": 89, "magnetic_order": "antiferromagnetic"}, "notes_on_the_results": {"notes": ["Every transition is moved up by 0.65 eV, which makes the least direct gap 0.96 eV, as in HSE06. The band gap in HSE06 is 0.83 eV, and without phonons nothing is absorbed between the two.", "The transition across r²SCAN+rVV10's least direct gap is forbidden or nearly so: its Kane energy 2|p|²/m is under 0.01 eV. The first transition at that point whose mean Kane energy is 1 eV or more lies 2.29 eV higher.", "Some polarisation reaches 1 per μm at 1.12 eV, and at 1.21 eV all of them do, a spread of 0.09 eV. The first polarisation lies at 38° from a and the last along c, 72° apart.", "Up to 8 eV, the mean ε₂, smoothed by 0.1 eV, has peaks of 4.1 at 1.4 eV and 17 at 4.3 eV.", "Light of 589 nm lies above the direct gap, so the index there is the real part of a complex one, which we haven't tested and which can change fast with the wavelength. The mean index rises by 0.5731 from 656 to 486 nm, for an Abbe number of 4.0, which doesn't count, since the crystal absorbs at or near those wavelengths.", "Sunlight (AM1.5G) offers 52.9 mA/cm² above the band gap of 0.83 eV, of which a film 500 nm thick on a mirror, with no reflection at its front, absorbs 42.9 by direct transitions. With only the radiative loss of a perfect absorber with that gap, a film's efficiency would be 21.3%. That is as uncertain as the absorption near the edge.", "The shift exceeds the gap that it corrects, so the strength of the absorption near the edge is uncertain. Where that absorption is strong, the index is uncertain too, even at long wavelengths. In a magnet one shift for all transitions is crude, and those within an ion's own shell, which colour many such crystals, are missing. With Pu, spin–orbit coupling could lower the edge by anything from almost nothing to about 1.2 eV, and no value from this spectrum is corrected for that. If p, d or f levels of Pu and Te form a band edge, spin–orbit coupling mixes them, which can brighten a weak or forbidden transition, though not one that parity forbids, and can shrink the spread between polarisations. r²SCAN+rVV10 misplaces the f levels of Pu, so the transitions from or to them are unreliable.", "The remaining notes are on the crystal's structure and ground state.", "The ground state's moments on plutonium are the spins alone, without the orbital moments that spin–orbit coupling brings. The real moments on plutonium, and their order, may be quite different, or they may vanish.", "In r²SCAN+rVV10, a gap as narrow as this crystal's is often half the real one, or less."]}, "run_times": {"this_property": ["HSE06 single point with band energies, 3 runs (16 atoms, 9 k-points, spin-polarised): from 7.5 min (bands at 3 k-points) to 13 min (bands at 5 k-points) on 32 vCPUs (Intel Xeon), summing to 30 min.", "PBEsol+U single point, 2 runs (16 atoms, 6 k-points, spin-polarised): 37 to 56 s each on 4 vCPUs (Intel Xeon).", "PBEsol+U search for the lowest filling of the orbitals (16 atoms, 6 k-points, spin-polarised, light settings): 6.1 min on 4 vCPUs (Intel Xeon).", "r²SCAN+rVV10 single point with independent-particle optics, 2 runs (16 atoms, 162 k-points, spin-polarised): 5.0 min (1 k-point for the optics, 70 empty bands) and 62 min (148 empty bands, k·p interpolation between the k-points) on 16 vCPUs (Intel Xeon).", "Together these used 34 vCPU-hours."]}}